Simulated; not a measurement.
{"material": "amorphous Zr₅₀Nb₂₉Ta₂₁", "nominal_atomic_percent": {"Nb": 29.0, "Ta": 21.0, "Zr": 50.0}, "how_its_cells_were_made": "The learned potential PET-MAD-S 1.6 cooled 6 melts of about 100 atoms (starting temperature 2100 to 2500 K) at 16 to 60 K/ps, with its pressure corrected to DFT's, to 45% of their starting temperature, and then to 300 K in a few ps. VASP, in r²SCAN at one k-point, without spin, then relaxed each glass's atoms and volume at 0 K. So fast a quench leaves more disorder than a real glass has, and the composition may really crystallise or unmix.", "cell": "Number 3 of 5. One cell's values scatter about the glass's.", "atoms_in_the_cell": {"Nb": 29, "Ta": 21, "Zr": 50}, "structure": {"method": "A learned potential's quench, relaxed in r²SCAN by VASP.", "cubic_cell_side_angstrom": 12.766, "positions_angstrom": {"Nb": [[1.41, 9.33, 2.87], [7.42, 5.73, 6.68], [2.9, 0.37, 4.71], [10.34, 1.31, 8.62], [12.07, 12.06, 8.86], [3.67, 9.43, 0.81], [8.39, 2.93, 7.59], [1.93, 12.6, 10.44], [9.3, 3.89, 5.05], [10.41, 4.72, 2.31], [0.67, 9.79, 8.51], [3.35, 1.74, 8.77], [6.42, 10.51, 7.38], [8.25, 0.2, 1.93], [5.94, 5.39, 1.81], [7.62, 10.42, 9.66], [9.79, 2.25, 0.43], [5.07, 7.32, 12.61], [3.9, 4.29, 0.38], [9.82, 7.7, 2.38], [12.45, 2.19, 1.3], [3.88, 3.58, 3.17], [11.67, 9.95, 1.57], [0.95, 7.69, 5.93], [7.53, 7.92, 0.84], [12.34, 12.18, 6.15], [10.62, 7.85, 12.54], [0.93, 8.36, 0.39], [0.22, 4.97, 9.81]], "Ta": [[0.01, 7.78, 10.68], [2.13, 5.46, 4.47], [7.94, 7.66, 10.92], [11.31, 9.7, 6.78], [3.34, 8.28, 4.65], [5.01, 5.94, 4.43], [3.76, 6.19, 6.84], [5.87, 8.13, 6.06], [10.37, 6.32, 10.3], [10.89, 12.48, 0.97], [1.56, 10.39, 5.51], [10.57, 1.81, 3.19], [1.92, 7.15, 8.76], [8.75, 10.17, 2.43], [4.02, 12.07, 12.42], [12.15, 10.57, 11.5], [6.13, 11.13, 1.42], [4.41, 10.85, 5.56], [8.02, 5.25, 9.43], [11.77, 9.35, 4.22], [10.47, 4.62, 7.69]], "Zr": [[6.89, 12.64, 11.86], [3.13, 4.48, 9.38], [6.94, 11.28, 4.39], [12.14, 4.31, 4.38], [10.57, 6.66, 5.22], [11.17, 1.98, 6.09], [1.76, 2.85, 11.59], [8.55, 7.96, 7.94], [5.67, 9.72, 11.38], [9.65, 12.61, 10.81], [8.28, 1.11, 5.19], [2.66, 1.41, 1.54], [6.37, 3.52, 5.19], [11.77, 7.15, 7.95], [7.9, 3.19, 2.56], [12.62, 6.91, 2.72], [4.61, 11.75, 9.36], [12.26, 0.96, 11.32], [10.62, 3.4, 10.55], [10.36, 9.45, 9.69], [8.93, 10.28, 12.44], [5.79, 8.64, 3.02], [8.72, 9.09, 5.22], [1.24, 11.66, 0.47], [0.81, 4.82, 7.0], [7.82, 6.27, 3.81], [0.23, 12.31, 3.2], [3.51, 11.31, 2.78], [9.22, 11.67, 7.33], [2.46, 6.35, 11.68], [2.2, 12.47, 7.4], [5.48, 0.91, 3.4], [0.44, 2.19, 8.53], [1.1, 2.28, 4.28], [4.73, 1.89, 10.93], [5.84, 5.08, 11.3], [3.36, 3.17, 6.2], [2.51, 9.64, 10.84], [10.22, 11.81, 4.19], [7.12, 0.62, 8.92], [5.39, 0.76, 6.54], [8.7, 5.25, 12.74], [1.33, 4.31, 1.85], [12.12, 5.26, 12.57], [3.21, 6.67, 2.06], [3.46, 9.22, 7.62], [5.46, 7.39, 9.08], [7.74, 2.69, 11.06], [5.68, 3.94, 8.23], [5.77, 2.17, 0.82]]}}, "density": {"method": "The volume that VASP's r²SCAN gave after the learned potential's quench.", "known_error": "Against 31 measured amorphous metals it was 3% high on average, and its root-mean-square error in a change was 9%.", "g_per_cm3": 8.82}, "resistivity": {"method": "Calculated by the Kubo–Greenwood formula, in r²SCAN without spin, by our plane-wave PAW DFT code, at 500 eV on a shifted 3×3×3 mesh. The formula's delta function is broadened to a half-width of 0.1 eV at 1/e of its height. The conductivity is averaged over the axes. The structure is VASP's relaxed one, with no thermal motion, so the temperature enters only by the Fermi function. Spin–orbit coupling, localisation beyond the cell, and a real sample's impurities, voids and surfaces are left out.", "known_error": "It narrowly missed our bar on 93 measured amorphous metals with under 40% of Mn, Fe and Co. It was about 10% low on average, and the root-mean-square error of the logarithm was 26% (32% among films), against 53% for one constant. By a split made afterwards, the 71 that are based on transition metals give 21% against 28%, with 83% of clearly different pairs in the right order, where our bar is 85%. All ten that measure over 300 µΩ cm came out at 0.4 to 0.7 of that. Only one of the 93 held nitrogen, and none was a boride or phosphide of an early transition metal.", "at_300_k_microohm_cm": 124.0, "at_other_broadenings_microohm_cm": {"0.05 eV": 118.0, "0.2 eV": 123.0, "0.4 eV": 120.0}, "notes_on_the_results": {"cautions": ["Among the checked alloys that were calculated at 100 to 200 µΩ cm, one constant did as well as this method (22%), so a small difference from another such alloy may not be real."]}}, "density_of_states": {"method": "Our sums over the same levels, in r²SCAN without spin, by our plane-wave PAW DFT code, each broadened by exp(−x²/s²) with s = 0.15 eV, and counting both spins.", "known_error": "It wasn't checked against measurements. A measured Sommerfeld coefficient is larger than the bare one, by the electrons' coupling to vibrations and spins.", "at_the_fermi_level_per_ev_and_atom": 1.1}, "run_times": ["r²SCAN ground state and Kubo–Greenwood sums in our DFT code (100 atoms): 415 s on 16 vCPUs (AMD EPYC)."]}